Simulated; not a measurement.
{"material": "amorphous SiO₂/largely crystalline HfO₂ with an oxide layer of 50% Ge and 50% La, at 3.6×10¹⁴ cations/cm²", "family": "thinner and thicker dipole layers between amorphous silica and largely crystalline hafnia", "design": {"dopant": "La", "codopant": "Ge", "share": 50, "cations": 4}, "added_cations_1e14_per_cm2": {"Ge": 1.81, "La": 1.81}, "method": "Learned potentials made this structure. NEP89 quenched the two films, and PET-MAD relaxed them, and then, with every mass set to 25 u, melted the middle of the stack at 5000 K, held it at 3200 K for 4.5 ps, cooled it to 1400 K in 9 ps and then to 100 K, and relaxed it. r²SCAN at 500 eV (PAW, Γ point, dipole correction) then relaxed it for up to 12 steps, towards 0.12 eV/Å. Atoms tagged 0 stayed where the potentials put them, and those tagged 2 moved as one body. The undoped stacks' and crystalline oxides' values were calculated beforehand in the DFT code, with the same PAW files. A threshold shift is the vacuum step of a blank, which is the same stack with a layer of HfO₂, less this stack's. The blank's layer has as many cations as this one. What HSE06 adds to the blank is taken from a blank with eight. No cell was tested for whether bonds still join the silica to the hafnia.", "check_against_measurements": "At this dose the method failed its check. With La, Al and Y, mean shifts from the blank were 0.165 V off, where predicting no shift gives 0.166, though the three came out in the measured order. From the stack with no layer, which wasn't the check's zero, they were 0.05 V off. The measured values were interpolated or scaled from other doses, and the other elements and quantities are unchecked at this one. No measured shift was compared for Ge. Measured with La alone, in other stacks: −55 mV for each 10¹⁴/cm² (Suarez-Segovia et al., IEEE Electron Device Letters), and −0.35 V from a cap of unknown dose (Sato et al., VLSI Symposium 2008).", "limits": "There is no silicon channel, gate metal or fixed charge, and the layer was put at the interface by hand. The potentials have no explicit long-range electrostatics. PET-MAD's energies favour large dipoles more than r²SCAN's do, so it probably exaggerates differences between layers. The slab's free faces can set its gap. The melt's height is fixed by an assumed volume for each oxide, which the added thickness mostly repeats.", "note": "This is one small glass. Its step scatters from glass to glass by 0.6 to 1.2 V, depending on the layer, so only the mean of many is a prediction. A state's shares are as the DFT code divides it among the atoms, and another division would give other shares.", "zero_of_the_shifts": "The blank only adds HfO₂ to HfO₂, which should shift nothing, yet its vacuum step lies 0.21 ± 0.05 V from that of the stack with no layer, for an unknown cause. So the zero of these shifts is unsure by about that much, and those from the blank were mostly more negative than the measured ones.", "threshold_shift_of_all_cells_V": {"mean": -0.225, "standard_error": 0.069, "cells": 127, "mean_from_the_stack_with_no_layer": -0.007}, "r2SCAN": {"vacuum_step_hafnia_less_silica_eV": -1.345, "slab_gap_eV": 4.065, "highest_filled_state_shares": {"O": 0.94, "Si": 0.01, "Hf": 0.04, "La": 0.01, "Ge": 0.0}, "lowest_empty_state_shares": {"O": 0.45, "Si": 0.01, "Hf": 0.48, "La": 0.06, "Ge": 0.01}, "threshold_shift_V": 0.074, "largest_force_left_eV_per_angstrom": 0.096, "dopants": {"Ge": {"effective_coordination_number": 4.37, "oxygen_bond_angstrom": 1.804, "share_of_its_oxygens_on_Si": 0.25, "share_of_its_oxygens_on_Hf": 0.75}, "La": {"effective_coordination_number": 5.45, "oxygen_bond_angstrom": 2.437, "share_of_its_oxygens_on_Si": 0.5, "share_of_its_oxygens_on_Hf": 0.58}}, "Si_O_Si_bridges": 46, "oxygens_on_one_Si": 5, "O_O_bonds": 0}, "structure_from_the_learned_potentials": {"cell_angstrom": [10.5, 10.5, 28.0], "elements": "O Si O O O Si Si Si Si O O Si O O O O Si O O O O O O Si O Si O O O O O Si O O O O Si O O Si O O Si O Si Si O O O Si Si Si Si O Si Si O Si O O O Si Si O O O O O O O O O O Hf O O O Hf Hf Hf O O O Hf O O O O Hf Hf Hf Hf O Hf Hf O O O O O Hf Hf O O O Hf Hf Hf O O O O O O O Hf O O O O O O O Hf O O Hf Hf Hf O O Hf O O O O Hf O O O O O O Hf O La Ge O O O O O O La Ge", "tags": "10011101111111000001100011010111011110101011100001010001110100000111000122221112212121111111212211222121222122221112111221121212211122112211221211111111111", "positions_angstrom": [[4.664, 10.459, 12.339], [4.524, 10.298, 5.958], [1.972, 4.996, 6.504], [3.313, 0.034, 9.894], [4.949, 6.198, 9.831], [3.869, 3.351, 12.1], [3.104, 3.962, 7.074], [1.089, 4.563, 11.824], [5.153, 7.481, 10.769], [0.564, 8.438, 10.701], [9.826, 4.84, 16.613], [0.582, 9.434, 12.005], [3.153, 1.909, 11.577], [0.2, 4.128, 10.517], [4.598, 0.019, 7.596], [3.506, 0.895, 5.295], [0.924, 6.164, 6.969], [7.426, 4.479, 6.351], [9.435, 8.549, 8.668], [2.161, 3.663, 12.592], [8.414, 8.838, 11.75], [1.912, 10.171, 6.9], [0.801, 6.593, 8.538], [9.848, 1.529, 6.302], [1.949, 5.901, 11.467], [8.765, 4.834, 13.002], [3.828, 8.836, 5.734], [7.254, 0.768, 12.143], [4.62, 3.964, 6.407], [1.991, 6.731, 19.162], [9.388, 6.424, 10.256], [10.357, 7.515, 9.54], [3.237, 8.404, 8.253], [5.153, 2.519, 12.924], [8.32, 4.396, 11.484], [3.938, 7.545, 11.879], [3.307, 0.374, 11.464], [7.57, 10.186, 7.551], [8.462, 3.879, 14.287], [2.565, 8.672, 6.778], [10.054, 0.223, 11.885], [9.697, 3.078, 6.709], [5.808, 1.038, 12.921], [6.447, 7.279, 11.707], [7.609, 7.781, 12.695], [2.15, 1.126, 6.178], [9.974, 0.565, 7.616], [9.91, 5.659, 6.585], [6.497, 2.114, 6.938], [4.726, 4.654, 9.401], [7.138, 0.727, 6.368], [8.491, 10.442, 11.445], [8.919, 4.444, 7.057], [8.658, 4.427, 8.676], [4.135, 9.626, 8.881], [9.237, 4.801, 10.158], [5.228, 8.821, 9.827], [3.195, 6.198, 12.515], [6.092, 4.233, 8.553], [2.125, 9.988, 12.168], [2.488, 2.455, 7.074], [8.942, 10.105, 8.434], [6.124, 3.7, 7.01], [1.508, 7.546, 6.295], [8.492, 1.073, 5.523], [8.373, 6.427, 13.254], [8.495, 0.232, 9.86], [10.433, 4.937, 12.975], [3.309, 4.565, 8.54], [6.03, 0.002, 5.422], [0.724, 1.404, 5.445], [4.538, 3.66, 10.618], [3.556, 2.789, 20.887], [5.306, 3.906, 21.168], [0.06, 5.316, 20.686], [5.3, 5.276, 22.637], [1.645, 0.753, 15.222], [7.164, 0.44, 18.548], [6.919, 5.338, 18.544], [7.059, 1.322, 22.278], [7.057, 0.066, 20.696], [5.058, 7.886, 15.431], [1.805, 0.026, 22.65], [5.326, 2.747, 17.334], [7.054, 8.04, 20.879], [5.438, 9.411, 18.984], [1.838, 9.57, 19.141], [0.101, 9.843, 17.297], [0.115, 9.939, 15.235], [3.679, 0.109, 18.559], [0.162, 5.324, 18.483], [2.096, 2.189, 16.583], [3.545, 5.316, 20.687], [8.672, 3.244, 16.232], [8.81, 3.904, 21.171], [8.803, 5.279, 22.638], [4.987, 6.399, 18.163], [5.277, 4.052, 18.975], [8.812, 0.027, 22.648], [5.307, 0.027, 22.651], [5.304, 9.157, 21.178], [3.25, 5.288, 18.419], [3.553, 0.065, 20.694], [10.46, 2.221, 16.905], [0.059, 2.789, 20.889], [3.55, 6.568, 22.272], [1.807, 3.907, 21.175], [0.068, 0.754, 18.671], [0.058, 0.067, 20.69], [0.053, 8.041, 20.882], [5.31, 2.469, 22.698], [1.799, 7.72, 22.702], [8.777, 4.533, 19.003], [3.529, 8.953, 17.331], [5.362, 1.43, 18.844], [3.558, 1.32, 22.278], [6.901, 4.237, 16.88], [10.174, 7.278, 18.121], [9.213, 8.269, 15.811], [1.809, 2.469, 22.705], [5.304, 7.717, 22.7], [3.498, 3.74, 16.895], [7.398, 7.16, 17.75], [7.052, 6.57, 22.267], [1.487, 8.392, 15.722], [7.049, 5.315, 20.682], [5.464, 8.115, 17.288], [8.805, 9.157, 21.174], [0.059, 1.318, 22.278], [0.296, 8.798, 13.472], [7.15, 1.801, 16.912], [1.612, 8.116, 17.758], [7.061, 2.79, 20.884], [8.8, 7.719, 22.699], [6.99, 9.613, 16.757], [1.683, 4.067, 19.016], [1.802, 9.157, 21.175], [3.552, 8.04, 20.888], [8.784, 1.487, 18.979], [3.942, 1.212, 16.764], [1.803, 5.277, 22.649], [8.808, 2.47, 22.705], [8.596, 9.349, 18.906], [0.052, 6.571, 22.272], [8.842, 0.402, 14.941], [3.462, 8.917, 14.432], [8.81, 8.239, 17.518], [7.131, 8.661, 13.958], [2.001, 1.452, 18.412], [1.798, 5.951, 16.942], [2.561, 6.756, 13.89], [4.205, 4.947, 12.693], [6.016, 0.556, 14.477], [0.456, 6.433, 14.995], [7.344, 10.024, 15.047]]}, "structure_after_r2SCAN": {"cell_angstrom": [10.5, 10.5, 28.0], "elements": "O Si O O O Si Si Si Si O O Si O O O O Si O O O O O O Si O Si O O O O O Si O O O O Si O O Si O O Si O Si Si O O O Si Si Si Si O Si Si O Si O O O Si Si O O O O O O O O O O Hf O O O Hf Hf Hf O O O Hf O O O O Hf Hf Hf Hf O Hf Hf O O O O O Hf Hf O O O Hf Hf Hf O O O O O O O Hf O O O O O O O Hf O O Hf Hf Hf O O Hf O O O O Hf O O O O O O Hf O La Ge O O O O O O La Ge", "tags": "10011101111111000001100011010111011110101011100001010001110100000111000122221112212121111111212211222121222122221112111221121212211122112211221211111111111", "positions_angstrom": [[4.541, 10.597, 12.226], [4.524, 10.298, 5.958], [1.972, 4.996, 6.504], [3.215, 0.02, 9.813], [4.943, 6.323, 9.602], [3.848, 3.466, 12.083], [3.104, 3.962, 7.074], [1.074, 4.554, 11.835], [5.165, 7.505, 10.654], [0.582, 8.527, 10.642], [9.68, 5.271, 16.364], [0.511, 9.605, 11.87], [3.218, 2.103, 11.253], [0.203, 4.129, 10.512], [4.598, 0.019, 7.596], [3.506, 0.895, 5.295], [0.924, 6.164, 6.969], [7.426, 4.479, 6.351], [9.435, 8.549, 8.668], [2.13, 3.615, 12.586], [8.357, 8.944, 11.617], [1.912, 10.171, 6.9], [0.801, 6.593, 8.538], [9.848, 1.529, 6.302], [1.916, 5.906, 11.491], [8.738, 4.932, 12.92], [3.828, 8.836, 5.734], [7.138, 0.877, 12.014], [4.62, 3.964, 6.407], [1.767, 7.185, 18.906], [9.432, 6.445, 10.262], [10.378, 7.54, 9.528], [3.237, 8.404, 8.253], [5.037, 2.582, 12.942], [8.299, 4.45, 11.428], [3.952, 7.561, 11.752], [3.228, 0.55, 11.32], [7.57, 10.186, 7.551], [8.304, 4.047, 14.19], [2.565, 8.672, 6.778], [9.967, 0.378, 11.774], [9.697, 3.078, 6.709], [5.721, 1.109, 12.851], [6.486, 7.214, 11.529], [7.576, 7.841, 12.524], [2.15, 1.126, 6.178], [9.974, 0.565, 7.616], [9.91, 5.659, 6.585], [6.497, 2.114, 6.938], [4.74, 4.738, 9.359], [7.138, 0.727, 6.368], [8.4, 10.561, 11.366], [8.919, 4.444, 7.057], [8.658, 4.427, 8.676], [4.135, 9.626, 8.881], [9.256, 4.823, 10.134], [5.264, 8.906, 9.816], [3.158, 6.319, 12.504], [6.092, 4.233, 8.553], [2.01, 10.251, 12.072], [2.488, 2.455, 7.074], [8.942, 10.105, 8.434], [6.124, 3.7, 7.01], [1.508, 7.546, 6.295], [8.492, 1.073, 5.523], [8.438, 6.557, 13.122], [8.447, 0.32, 9.788], [10.408, 4.95, 12.968], [3.309, 4.565, 8.54], [6.03, 0.002, 5.422], [0.724, 1.404, 5.445], [4.645, 3.941, 10.713], [3.358, 3.284, 20.616], [5.108, 4.401, 20.897], [-0.138, 5.811, 20.415], [5.102, 5.772, 22.366], [1.499, 1.18, 14.926], [6.973, 0.917, 18.286], [6.717, 5.772, 18.295], [6.861, 1.818, 22.007], [6.859, 0.561, 20.425], [4.969, 8.196, 15.302], [1.607, 0.522, 22.379], [5.141, 3.211, 17.05], [6.856, 8.535, 20.608], [5.239, 9.901, 18.746], [1.631, 10.056, 18.86], [-0.104, 10.29, 16.985], [0.005, 10.376, 14.941], [3.484, 0.597, 18.276], [-0.019, 5.812, 18.22], [1.94, 2.636, 16.267], [3.347, 5.812, 20.415], [8.51, 3.634, 16.145], [8.612, 4.4, 20.9], [8.605, 5.774, 22.367], [4.799, 6.852, 18.002], [5.074, 4.498, 18.709], [8.614, 0.522, 22.377], [5.109, 0.522, 22.38], [5.106, 9.652, 20.907], [3.056, 5.732, 18.149], [3.356, 0.56, 20.423], [10.313, 2.619, 16.629], [-0.139, 3.285, 20.618], [3.352, 7.063, 22.001], [1.609, 4.402, 20.904], [-0.107, 1.194, 18.372], [-0.14, 0.562, 20.419], [-0.145, 8.536, 20.611], [5.112, 2.965, 22.426], [1.601, 8.215, 22.43], [8.591, 4.967, 18.723], [3.36, 9.421, 17.057], [5.159, 1.898, 18.564], [3.36, 1.815, 22.007], [6.709, 4.679, 16.643], [9.977, 7.756, 17.778], [8.882, 8.766, 15.54], [1.611, 2.964, 22.434], [5.107, 8.212, 22.429], [3.307, 4.197, 16.631], [7.227, 7.596, 17.596], [6.854, 7.065, 21.996], [1.302, 8.808, 15.49], [6.851, 5.811, 20.411], [5.294, 8.543, 17.143], [8.607, 9.653, 20.903], [-0.139, 1.813, 22.007], [0.164, 8.98, 13.315], [6.931, 2.217, 16.644], [1.427, 8.579, 17.508], [6.863, 3.286, 20.613], [8.602, 8.214, 22.428], [6.916, 9.959, 16.614], [1.487, 4.538, 18.758], [1.605, 9.653, 20.904], [3.354, 8.535, 20.616], [8.608, 1.99, 18.629], [3.76, 1.669, 16.473], [1.605, 5.773, 22.377], [8.61, 2.965, 22.434], [8.475, 9.856, 18.692], [-0.145, 7.066, 22.0], [8.694, 0.651, 14.55], [3.396, 9.227, 14.29], [8.574, 8.739, 17.293], [6.984, 8.702, 13.734], [1.822, 1.916, 18.111], [1.632, 6.405, 16.699], [2.498, 7.03, 13.789], [4.083, 5.032, 12.813], [5.924, 0.511, 14.344], [0.294, 6.826, 14.742], [7.376, 10.03, 14.84]]}, "run_times": ["melt and quench of 2 cells with the learned potential PET-MAD, 64 runs (155 atoms): 2,180 to 5,433 s each on 4 vCPUs (AMD EPYC, Intel Xeon).", "r²SCAN relaxation, 128 runs (155 atoms): 104 to 811 s each on 16 vCPUs (AMD EPYC, Intel Xeon).", "HSE06 single point, 4 runs (155 atoms): 494 to 588 s each on 16 vCPUs (AMD EPYC)."]}